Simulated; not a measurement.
{"fragment": "SiH2I2", "formula": "SiH2I2", "covered_by": "Cl*, 14 in the cell, or 10.3 a nm²", "face": "C54-TiSi₂(111)", "about": "Part of a network of reactions for the thermal atomic layer deposition of TiSi2 on itself. The slab was cut from the crystal at rev-vdW-DF2's lattice (a = 4.805, b = 8.267, c = 8.541 Å), and is 6.9 Å thick, with its lowest 42% of atoms held and Si outermost. In rev-vdW-DF2 it had the lowest surface energy of 26 endings of 9 low-index faces that aren't polar, each in its smallest cell, at chemical potentials midway between those of the film's equilibria with its two neighbouring solids. In rev-vdW-DF2's tests of this slab with Cl, CO and an adatom, a finer k-mesh than the energies' moved an energy of adsorption by up to 0.01 eV (1.1%), a wider cell (where the site was the same) by 0.006 eV (0.5%), and more held layers by 0.04 eV (3.5%), where the percentages are of those energies' mean size. The film is taken to be this form of the crystal, though it may grow in another, or be amorphous.", "method": "Plane-wave PAW DFT in our DFT code. rev-vdW-DF2 made the structures and vibrations, from starts that learned potentials proposed, and r²SCAN+rVV10, optB88-vdW and RPBE are single points on those structures. optB88-vdW is close kin to rev-vdW-DF2, so their agreement shows little. RPBE has no dispersion, so it binds large fragments too weakly, to the slab and to each other. A star marks what is adsorbed. Energies are electronic, with no zero-point energy unless they say so. PET-MAD ran with D3 dispersion. The slab is Ti24Si48, with its lowest 30 atoms held, in a cell of 1.36 nm² by 27.5 Å, with a dipole correction. Its k-mesh is 2×2 shifted for structures and 3×3 for energies, which are extrapolated from a Gaussian smearing of 0.2 eV. Each energy had a search for lower electronic states. rev-vdW-DF2's also tested for a magnet, and the other methods have spin only where it found one. In a bond or a structure the slab's atoms are marked (s) and the layer's (l), and z is from the slab's highest atom under the layer alone. Atoms count as bonded within 1.22 times the sum of their covalent radii plus 0.1 Å, and hollows of different stacking aren't told apart. Wavenumbers are with the slab held still, so by the reduced mass the stretch of a bond to one of its atoms is too low, by up to about half where that atom is much the lighter. The layer is held still too, so the stretch of a heavy atom's bond to one of its light atoms can be several times too low. The layer's copies are spectators, and whatever the equation names is added to them. Every structure has that same count, which stay whole on the slab but are arranged anew, and its energy is taken against the layer alone, as its own search arranged it, which needn't be the lowest way. What is added can squeeze the spectators into the rest of a small cell, which can cost more than on a wide face at this coverage. Only a metal atom that is added, bare or in a complex, may bond to spectators, and not if one of its ligands is their like. Any other bond to one counts as another species, and so as another step. Whether such a layer would form, or last at a process's temperature, isn't tested here.", "the_layer_alone_in_rev-vdW-DF2": {"copies_by_their_bonds": {"Cl to 1 Si and 1 Ti": 6, "Cl to 1 Si": 6, "Cl to 1 Si and 2 Ti": 2}, "it_rebuilds_the_face": "It moves atoms of the slab by up to about 1.6 Å."}, "known_errors": ["Against 9 binding energies of H, O and small molecules on Ru, Rh and Ir, derived from measurements, the mean absolute error was 0.33 eV (29% of the mean size) in rev-vdW-DF2, 0.49 (43%) in r²SCAN+rVV10, 0.33 (29%) in optB88-vdW and 0.29 (25%) in RPBE. In rev-vdW-DF2, all of them were too strong. RPBE's error is mostly that of NH₃ and two alkanes, which it binds too weakly or not at all. In rev-vdW-DF2, 7 differences between them of over 0.2 eV (0.61 on average) were 25% off, and 100% had the right sign. So rev-vdW-DF2 missed our pass mark (0.2 eV and 25%, with differences under 50% off and 85% right in sign). Trends between faces are barely tested. No measured case had a halogen, a precursor or a large ligand, or was on Mo or a compound.", "That check is of clean faces. Among spectators only two values were checked, water's binding among O on Ru and CO's barrier to burning among O on Rh (with 0.44 of a layer, against the measured 0.5), and the mean absolute error was 0.18 eV (20% of the mean size) in rev-vdW-DF2, 0.33 (37%) in r²SCAN+rVV10, 0.18 (21%) in optB88-vdW and 0.27 (30%) in RPBE. These are too few for a pass.", "A lower arrangement may exist. A fragment that is no step's reactant has seldom had such a start.", "Of 161 random states and tops on covered faces, a search twice as long from another seed found one lower by over 0.1 eV for 29 (18%), by 1.12 eV at most, and only a higher one for 25. It found one for 1 of the 2 that had none.", "In 14 random cases with no spin in the narrower cells, VASP's r²SCAN+rVV10 gave the saddles' heights over their two ends within 0.008 eV of this program's on average (1.0% of their mean size), and 0.04 eV at worst."], "search": "The learned potential PET-MAD relaxed 56 starts, and then 48 changes to the lowest. The starts brought the free molecule down onto the layer or into a hole in it, or took its poses from the clean face, so a lower form may lie behind a barrier. Some were set aside, as one of the slab's atoms left its site (6 starts). Another learned potential relaxed the lowest again. DFT relaxed 3 of the proposed structures.", "reaction": "SiH2I2(g) → SiH2I2*", "its_energy_eV": {"covered": {"rev-vdW-DF2": -0.52, "r²SCAN+rVV10": -0.52, "optB88-vdW": -0.68, "RPBE": 0.31, "range": "0.99 eV, 195% of their mean size (0.16 eV without RPBE)", "signs": "differ, but only by RPBE's"}, "clean": {"rev-vdW-DF2": -0.52, "r²SCAN+rVV10": -0.5, "optB88-vdW": -0.58, "RPBE": 0.34}}, "rise_from_the_clean_face_eV": {"rev-vdW-DF2": 0.01, "r²SCAN+rVV10": -0.02, "optB88-vdW": -0.1, "RPBE": -0.03, "range": "0.11 eV, of values near zero (0.11 eV without RPBE)", "signs": "too near zero to tell"}, "in_rev-vdW-DF2": {"bonded": "it lies clear of the slab", "bonded_on_the_clean_face": "I to 1 Ti", "bonds_to_the_slab_Å": "none, and the nearest contact is 3.24 Å", "own_bonds_Å": {"I1–Si2": 2.44, "Si2–H3": 1.49, "Si2–H4": 1.48, "Si2–I5": 2.46}, "bader_charge_e": 0.03, "bader_charges_e": {"I1": -0.49, "Si2": 2.28, "H3": -0.63, "H4": -0.61, "I5": -0.5}, "work_function_eV": {"the_layer_alone": 5.44, "with_it": 5.47}, "wavenumbers_cm-1": "8 17 22 28 32 82 90 312 382 508 661 767 888 2161 2197", "to_the_nearest_spectators_Å": ["H3–Cl(l) 2.99", "Si2–Cl(l) 3.71", "Si2–Cl(l) 3.76"], "structure_Å": "I1 0.00 0.00 4.56; Si2 0.49 2.05 3.33; H3 0.27 1.78 1.88; H4 1.89 2.46 3.61; I5 -0.97 3.93 3.93; Cl(l) -0.20 3.78 -0.28; Cl(l) 3.24 0.34 1.53; Cl(l) 2.72 3.23 0.54"}, "notes": ["SiH2I2* is bound differently on the clean face (I to 1 Ti), so the two faces' values are of unlike states."], "doubts": ["Some of these results are doubtful; see the notes after them."], "notes_on_the_results": {"doubts": ["SiH2I2*, with the layer, moves an atom of the slab by about 2.08 Å, so it doesn't simply lie on the face as that was cut.", "SiH2I2* on the clean face has a pose 0.46 eV lower in rev-vdW-DF2 that counts as broken, though its Si–H distance is only 2.06 Å, so its energy depends on where a bond is taken to end.", "In rev-vdW-DF2 2 of 5 starts of SiH2I2* on the clean face didn't stay as they were. The lowest of those became SiHI2* + H*, 0.46 eV below the given state, which may be short-lived.", "On PET-MAD 17 of 112 starts of SiH2I2* on the clean face broke up, so it may split as it lands. Its state is only the lowest that stayed whole."]}, "run_times": ["a search for a fragment's layers with the learned potential PET-MAD (96 atoms): 2,036 s on 16 vCPUs (AMD EPYC).", "anneals by molecular dynamics, and relaxations with a learned potential, and not DFT (86 atoms): 77 s on one shared H100.", "relaxations with a learned potential, and not DFT, 2 runs (86 to 91 atoms): 2 s each on one shared H100.", "rev-vdW-DF2 relaxation of a slab in our DFT code, 8 runs (86 to 91 atoms): 74 to 310 s each on 16 vCPUs (AMD EPYC, Intel Xeon).", "rev-vdW-DF2 single point on a slab in our DFT code, with a search for lower electronic states, 6 runs (86 to 91 atoms): 29 to 630 s each on 16 vCPUs (AMD EPYC, Intel Xeon).", "a search for a fragment's poses with the learned potential PET-MAD (77 atoms): 744 s on 16 vCPUs (AMD EPYC).", "a search for a fragment's poses among spectators with the learned potential PET-MAD (91 atoms): 607 s on 16 vCPUs (AMD EPYC).", "r²SCAN+rVV10 single point on a slab in our DFT code, with a search for lower electronic states, 3 runs (86 to 91 atoms): 132 to 171 s each on 16 vCPUs (AMD EPYC).", "optB88-vdW single point on a slab in our DFT code, with a search for lower electronic states, 3 runs (86 to 91 atoms): 48 to 99 s each on 16 vCPUs (AMD EPYC, Intel Xeon).", "RPBE single point on a slab in our DFT code, with a search for lower electronic states, 3 runs (86 to 91 atoms): 45 to 132 s each on 16 vCPUs (AMD EPYC, Intel Xeon).", "rev-vdW-DF2 force constants of an adsorbate by finite differences in our DFT code (91 atoms): 425 s on 16 vCPUs (AMD EPYC)."]}